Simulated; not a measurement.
{"formula": "CdI", "space_group": "P-3m1", "property": "refractive index and optical absorption", "method": {"name": "r²SCAN+rVV10 by independent particles, moved to HSE06's gap, without excitons, local fields, phonons or spin–orbit coupling", "program": "dft", "known_error": "In our tests on 54 crystals with direct gaps over 1.2 eV, it missed the refractive index measured below the gap by 3% on average, while Abbe numbers were about a quarter too high, and absorption near the edge was often only half the measured."}, "notes": ["Local fields would lower the index and the absorption most for light polarised perpendicular to its layers. In our tests on four layered semiconductors, that index less the one within the layers was 0.2 to 0.6 too high, so a large birefringence may be half the real one, and a small one many times too small or of the wrong sign. If p, d or f levels of I form a band edge, spin–orbit coupling mixes them, which can shrink the spread between polarisations.", "The onsets share the error of HSE06's gap. In our tests on 31 oxides and halides of Zn, Cd, Ga, In, Ge, Sn or Sb, HSE06's gap was nearly always narrower than the measured one, by 0.55 eV on average.", "The remaining notes are on the crystal's structure and ground state.", "The gap of a halide in r²SCAN+rVV10 is typically 25 to 35% too narrow, by our tests.", "With spin–orbit coupling a gap in r²SCAN+rVV10 is usually too narrow, so it needn't be nearer the real one than the gap without."], "caution": "Some of these results are doubtful; see the notes after them.", "structure": {"cell": {"a": 4.26, "c": 9.432}, "sites": [["Cd", "2c", 0, 0, 0.1408], ["I", "2d", "1/3", "2/3", 0.3162]], "relaxed_in": "r²SCAN+rVV10", "starting_structure": "a calculated one from the Alexandria database"}, "values": {"refractive_index_at_long_wavelengths": 2.35, "electronic_permittivity": 5.5, "refractive_index_at_589_nm": 2.55, "refractive_index_at_589_nm_by_polarisation": {"across c": 2.44, "along c": 2.75}, "birefringence_at_long_wavelengths": 0.186, "birefringence_at_589_nm": 0.317, "abbe_number": null, "onset_of_direct_absorption_at_1_per_μm_eV": 2.63, "onset_above_band_gap_eV": 0.08, "onset_of_direct_absorption_at_10_per_μm_eV": 3.37, "direct_absorption_at_589_nm_per_μm": 0, "efficiency_of_an_ideal_solar_cell_0.5_μm_thick_by_direct_absorption_percent": 9.3}, "ground_state": {"method": "r²SCAN+rVV10", "program": "dft", "energy_above_hull_meV_per_atom": 57, "magnetic_order": "none"}, "notes_on_the_results": {"notes": ["Every transition is moved up by 0.38 eV, which makes the least direct gap 2.55 eV, as in HSE06. That is also its band gap.", "The transition across r²SCAN+rVV10's least direct gap, at A, is allowed: its Kane energy 2|p|²/m is 3.45 eV, as a mean over polarisations (0.00 across c and 10 along c).", "Some polarisation reaches 1 per μm at 2.56 eV, and at 3.32 eV all of them do, a spread of 0.76 eV. By axis, it is first reached at 3.32 eV across c and 2.56 eV along c.", "Up to 10 eV, the mean ε₂, smoothed by 0.1 eV, has peaks of 9.9 at 4.1 eV, 8.7 at 5.4 eV, 6.9 at 6.7 eV and 5.2 at 7.5 eV.", "The mean index rises by 0.2255 from 656 to 486 nm, for an Abbe number of 6.9, which doesn't count, since the crystal absorbs at or near those wavelengths.", "Sunlight (AM1.5G) offers 5.6 mA/cm² above the band gap of 2.55 eV, of which a film 500 nm thick on a mirror, with no reflection at its front, absorbs 4.5. With only the radiative loss of a perfect absorber with that gap, a film's efficiency would be 9.3%.", "Spin–orbit coupling, which is left out, narrows the least direct gap by 0.14 eV, and may move the onsets by as much.", "The remaining notes are on the crystal's structure and ground state.", "The crystal's relaxation began in space group C2/m with 4 atoms in the primitive cell, and ended within 0.03 Å of the higher symmetry of space group P-3m1."]}, "run_times": {"this_property": ["HSE06 single point with band energies (4 atoms, 81 k-points, bands at 7 k-points): 27 s on 16 vCPUs (Intel Xeon).", "r²SCAN+rVV10 single point with independent-particle optics (4 atoms, 120 k-points, 60-point k-mesh for the optics, 63 bands, k·p interpolation between the k-points): 72 s on 4 vCPUs (Intel Xeon).", "r²SCAN+rVV10 single point with independent-particle optics (4 atoms, 120 k-points, 1 k-point for the optics, 10 empty bands): 34 s on 4 vCPUs (Intel Xeon).", "Together these used 14 vCPU-minutes."]}}